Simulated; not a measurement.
{"material": "perovskite CaTiO₃ with 2 Hf for Ti in 8 formula units, with its cations in a quasi-random order, stress-free", "wanted": "its permittivity, soft modes and gap, as a capacitor's dielectric", "series": ["perovskite ATiO₃ with 2 Hf for Ti in 8 formula units, with its cations in a quasi-random order, stress-free: A changes", "perovskite CaTiO₃ with 2 M for Ti in 8 formula units, with its cations in a quasi-random order, stress-free: M changes", "perovskite CaTiO₃ with n times 1 Hf for Ti, with its cations in a quasi-random order, stress-free: the share changes"], "method": "Plane-wave PAW DFT in VASP 6.6.1 (a patched build, r10), at 0 K and without spin, in a neutral periodic cell, Ca₈Ti₆Hf₂O₂₄. It has a cutoff of 600 eV, mostly the GW potentials, a correction for Pulay stress, and 8 k-points, moved a quarter of a step off Γ. Its cations' order is the one in that cell whose pair correlations are nearest to a random alloy's. The learned potential PET-MAD searched for distortions from 34 shaken starts, and PBEsol relaxed its lowest 3 minima and went on from the lowest. As the cell repeats, its added Hf atoms form endless rows of sites under 4 Å apart. Each functional relaxed the atoms and the lattice itself, and went on downhill wherever a vibration at Γ was unstable, alone or with a strain, whose stiffness was taken from the learned potential. So only distortions with this cell's period were tried. PBEsol then relaxed the cell again from forms in which some or all of its oppositely polarised chains of octahedra were made parallel. None ended in another form of this phase that was clearly lower. Force constants are by central differences: along all 117 directions in PBEsol, and along the soft and polar ones (19 in r²SCAN+rVV10 and 21 in the LDA) in the others, with PBEsol's between the rest. Optical permittivities and Born charges are by perturbation theory, which VASP doesn't have for meta-GGAs. So each permittivity that is labelled r²SCAN+rVV10 has that functional's structure and forces, but PBEsol's optical part and Born charges on that structure. For fields of 1 MV/cm, the atoms are relaxed at fixed strain under the field's forces on their zero-field Born charges, with the symmetry that the field leaves. Gaps are on a finer mesh through Γ. A hybrid's is for the r²SCAN+rVV10 structure, as PBEsol's gap there plus the hybrid's change from it on a coarse mesh. The dielectric-dependent hybrid is PBE0 with its share of exact exchange set to 1 over PBEsol's mean optical permittivity there.", "definitions": "Permittivities are relative and at fixed strain, for one domain with classical ions at 0 K, and have no part from moving walls, hopping defects or carriers. a, b and c are the conventional axes of the ideal perovskite structure, as this cell deforms them. Where it shears them, values along a, b and c are along the three perpendicular directions that lie nearest to them. A mean is a third of the trace. A numerical range is for every force constant being 0.1 eV/Å² stiffer or softer, and a permittivity is given as over a value where a direction that carries a dipole is too flat to resolve. The permittivity between two fields is the change in electric displacement over the change in field, each applied to the relaxed cell. An axis's soft mode is the lowest transverse vibration that gives at least a tenth of the ions' permittivity along it, or else the one that gives most. Where several give about a tenth, a slight change in the forces can change which that is. A negative frequency is an imaginary one. A polar distortion is one that allows a polarisation which the ions on their ideal sites wouldn't, and may be only a dopant's off-centring. Shifts are from the nearest ideal sites, less the anions' mean shift. Their polarisation has no part from the electrons, and includes that of the atoms that move around a dopant or vacancy, which isn't ferroelectricity. Space groups hold within 0.012 Å, and coordinations are Hoppe's effective ones. A cell's framework is the bonds of the cations on Ti's sites, up to 1.3 times each one's mean length. The cell counts as its phase while it keeps most of the ideal framework's bonds, gains few others, and keeps roughly its shape, so it may be tilted, distorted, or rebuilt around a dopant.", "known_errors": ["Against measurements, where the first method is judged by marks that were set beforehand. In these checks alone, a cell with any polar distortion counts as having a 1/ε of 0, since none of the measured crystals is ferroelectric.", "1/ε of titanates and KTaO₃ at room temperature, in r²SCAN+rVV10, PBEsol and the LDA: 5 values are off by a mean 46%, 61% and 32%, or with signs −43%, −61% and −12% (mark 20%). That misses. Scored again afterwards, with each polar cell's own permittivity: 5 values are off by a mean 36%, 42% and 32%, or with signs −33%, −41% and −12%.", "1/ε of rutile, titanates and BaZrO₃ under 50 K, in r²SCAN+rVV10, PBEsol and the LDA: 6 values are off by a mean 32%, 49% and 31%, or with signs −27%, −49% and −2.7% (mark 20%). That misses.", "1/ε between undoped oxides or their axes, in r²SCAN+rVV10, PBEsol and the LDA: 20 changes are off by 23%, 24% and 26% of their mean size (mark 50%); the sign is right in 20, 20 and 20 of 20 (mark 80%). That passes. Scored again afterwards, with each polar cell's own permittivity: 20 changes are off by 24%, 26% and 26% of their mean size; the sign is right in 20, 19 and 20 of 20.", "1/ε with doping or alloying, in rutile, perovskites and MgO, where Al in rutile has only a sign, in r²SCAN+rVV10, PBEsol and the LDA: 7 changes are off by 132%, 122% and 136% of their mean size (mark 50%); the sign is right in 8, 5 and 7 of 10 (mark 80%). That misses. Scored again afterwards, with each polar cell's own permittivity: 7 changes are off by 62%, 72% and 63% of their mean size; the sign is right in 8, 6 and 7 of 10.", "Whether a crystal, alloy or strained film is ferroelectric when cold, in r²SCAN+rVV10, PBEsol and the LDA: it's right in 17, 15 and 17 of 19 (mark 80%). That passes.", "SrTiO₃'s permittivity between ±1 MV/cm at room temperature, from a fit that is probably extrapolated, and which of two directions in rutile a field lowers more, in r²SCAN+rVV10, PBEsol and the LDA: 1 value is off by 39%, 54% and 17%, or with signs 39%, 54% and 17% (mark 30%); the sign is right in 1, 1 and 1 of 1 (mark 100%). That misses.", "Undoped oxides' soft modes at room temperature, in r²SCAN+rVV10, PBEsol and the LDA: 11 values are off by a mean 17%, 27% and 15%, or with signs −14%, −27% and −9% (mark 15%). That misses.", "Undoped oxides' lattice constants at room temperature, in r²SCAN+rVV10, PBEsol and the LDA: 12 values are off by a mean 0.2%, 0.3% and 1.2%, or with signs −0.2%, −0.3% and −1.2% (mark 0.5%). That passes.", "Undoped oxides' optical permittivity, which for the first method is PBEsol's on its structure, in r²SCAN+rVV10, PBEsol and the LDA: 7 values are off by a mean 15%, 16% and 15%, or with signs 15%, 16% and 15% (mark 10%). That misses.", "Undoped oxides' gaps, mostly optical ones, in HSE06, the dielectric-dependent hybrid, r²SCAN+rVV10, PBEsol and the LDA: 18 values are off by a mean 8%, 6%, 29%, 42% and 40%, or with signs −2.6%, 3.0%, −29%, −42% and −40% (mark 10%); 11 changes are off by 38%, 20%, 38%, 48% and 43% of their mean size (mark 50%); the sign is right in 10, 11, 10, 9 and 10 of 11 (mark 80%). That passes.", "Undoped CaTiO₃'s permittivity in r²SCAN+rVV10 is about 290 to 590 along its axes, against a measured 170 at room temperature (quoted by Železný and others).", "A ferroelectric cell's permittivity is that of one frozen domain. So a dopant or strain that makes it more polar can lower it here, and yet raise it at room temperature, by bringing the Curie point nearer. No such permittivity has a check against measurements.", "A finer k-mesh moved a soft mode's force constant by up to 0.1 eV/Å² in rutile, anatase and SrTiO₃, which is about 3% of a permittivity of 100, and 30% of one of 1,000. Equivalent axes can differ by as much. Four cases were repeated whole on finer meshes, which moved their gaps by under 1%.", "In the first 63 repeats in Quantum ESPRESSO, with other potentials, PBEsol's 1/ε differed by a median 3%. Soft crystals differed more: KTaO₃'s permittivity was about 330 here and 2,500 there, and BaO's 109 and 75.", "A doped cell is one arrangement, and not an average over them. So the arrangement, and the cell's shape, can decide the sign of a change, and of a trend with the share.", "The learned potential slightly favours polar forms. Of the first 135 cells that were searched again from another seed, two ended lower, by 1 and 4 meV per formula unit. "], "doubts": ["Some of these results are doubtful; see the notes after them."], "optical_permittivity_along_a_b_c": {"LDA": [5.71, 5.76, 5.64]}, "its_share_of_the_ions'_permittivity": {"LDA": [0.33, 0.74, 0.15]}, "gap_eV": {"LDA": 2.42, "HSE06": 4.1, "dielectric-dependent hybrid": 4.17}, "dielectric-dependent_hybrid's_share_of_exact_exchange": 0.178, "space_group": {"r²SCAN+rVV10": "P2_1, barely polar", "PBEsol": "P2_1, barely polar", "LDA": "P2_1, barely polar"}, "a_b_c_A": {"LDA": [3.816, 3.811, 3.812]}, "angles_deg": {"LDA": [90.0, 90.0, 91.5]}, "volume_per_formula_unit_A3": {"LDA": 55.43}, "polarisation_of_the_ions'_shifts_by_formal_charges_uC_per_cm2": {"LDA": 0.5}, "changes": {"from": "perovskite CaTiO₃, stress-free", "the permittivity between fields of ±1 MV/cm along the most polarisable axis": {"LDA": -42.0, "methods_agree_on_the_sign": "yes"}, "the gap, in eV": {"LDA": 0.0, "HSE06": 0.13, "dielectric-dependent hybrid": 0.31, "methods_agree_on_the_sign": "too close to tell"}}, "notes_on_the_results": {"doubts": ["In r²SCAN+rVV10 and PBEsol a vibration that carries a dipole is so soft that the static permittivity along b (the most polarisable axis in PBEsol) is uncertain by more than 20%.", "The functionals differ more than twofold on the static permittivity along b (the most polarisable axis in PBEsol)."]}, "run_times": ["a search with the learned potential PET-MAD, 3 runs (20 to 40 atoms): 56 to 199 s each on 16 vCPUs (AMD EPYC, Intel Xeon).", "PBEsol relaxation in VASP, 14 runs (40 atoms): 133 to 1,350 s each on 32 vCPUs (AMD EPYC, Intel Xeon).", "PBEsol forces on displaced atoms in VASP, 7 runs (40 atoms): 1,496 to 2,132 s each on 32 vCPUs (AMD EPYC).", "r²SCAN+rVV10 relaxation in VASP, 2 runs (40 atoms): 705 to 1,253 s each on 32 vCPUs (AMD EPYC).", "PBEsol permittivity and Born charges by perturbation theory in VASP, 2 runs (40 atoms): 1,038 to 2,520 s each on 32 vCPUs (AMD EPYC).", "r²SCAN+rVV10 forces on displaced atoms in VASP, 6 runs (40 atoms): 899 to 1,372 s each on 32 vCPUs (AMD EPYC, Intel Xeon).", "r²SCAN+rVV10 relaxation under constant forces in VASP, 3 runs (40 atoms): 1,040 to 1,910 s each on 32 vCPUs (AMD EPYC).", "PBEsol relaxation under constant forces in VASP (40 atoms): 883 s on 32 vCPUs (AMD EPYC).", "LDA relaxation in VASP (40 atoms): 838 s on 32 vCPUs (AMD EPYC).", "LDA forces on displaced atoms in VASP, 4 runs (40 atoms): 213 to 1,321 s each on 32 vCPUs (AMD EPYC).", "LDA permittivity and Born charges by perturbation theory in VASP (40 atoms): 1,877 s on 32 vCPUs (AMD EPYC).", "LDA relaxation under constant forces in VASP (40 atoms): 772 s on 32 vCPUs (AMD EPYC).", "r²SCAN+rVV10 levels on a fine mesh in VASP (40 atoms): 576 s on 32 vCPUs (Intel Xeon).", "PBEsol levels on a fine mesh in VASP, 2 runs (40 atoms): 689 to 704 s each on 32 vCPUs (AMD EPYC).", "LDA levels on a fine mesh in VASP (40 atoms): 505 s on 32 vCPUs (Intel Xeon).", "HSE06 single point in VASP, 3 runs (20 to 40 atoms): 391 to 996 s each on 32 vCPUs (AMD EPYC, Intel Xeon).", "dielectric-dependent hybrid single point in VASP (40 atoms): 1,678 s on 32 vCPUs (AMD EPYC).", "PBEsol relaxation in VASP, 4 runs (20 atoms): 103 to 194 s each on 16 vCPUs (AMD EPYC, Intel Xeon).", "PBEsol forces on displaced atoms in VASP, 4 runs (20 atoms): 459 to 638 s each on 16 vCPUs (AMD EPYC, Intel Xeon).", "r²SCAN+rVV10 relaxation in VASP, 2 runs (20 atoms): 630 to 703 s each on 16 vCPUs (AMD EPYC).", "PBEsol permittivity and Born charges by perturbation theory in VASP, 2 runs (20 atoms): 519 to 872 s each on 16 vCPUs (AMD EPYC).", "r²SCAN+rVV10 forces on displaced atoms in VASP, 5 runs (20 atoms): 498 to 1,066 s each on 16 vCPUs (AMD EPYC, Intel Xeon).", "LDA relaxation in VASP, 2 runs (20 atoms): 141 to 231 s each on 16 vCPUs (AMD EPYC).", "LDA forces on displaced atoms in VASP, 4 runs (20 atoms): 151 to 623 s each on 16 vCPUs (AMD EPYC).", "PBEsol levels on a fine mesh in VASP, 2 runs (20 atoms): 107 to 204 s each on 16 vCPUs (AMD EPYC, Intel Xeon)."]}